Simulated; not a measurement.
{"formula": "TiAu2Zn", "space_group": "Fm-3m", "property": "surface energy and work function", "of": {"face": "(1 1 0)", "termination": "TiAu2Zn, with TiAu2Zn at 2.25 Å beneath it as cut"}, "method": {"name": "r²SCAN on a slab", "program": "dft", "known_error": "In our r²SCAN tests, work functions were 0.2 eV too low on average and up to 0.7 (37 faces of 16 crystals), and five elements' mean surface energies within 21% of measurement; compounds' are untested."}, "notes": ["The surface stress is rough: in our test on one face of a metal, it went from 0.8 to 1.9 N/m with the mesh and the thickness.", "The cut breaks 13.9 Au–Au (3.19 Å), 13.9 Au–Zn (2.76 Å), 13.9 Ti–Au (2.76 Å) and 13.9 Ti–Zn (3.19 Å) bonds per nm², for the two new faces together.", "The slab is bare and stoichiometric. A learned potential (PET-OMat) chose its cut and starting positions, from which r²SCAN relaxed it. A reconstruction may have been missed, and no other thickness was tried.", "The values leave out spin–orbit coupling."], "structure": {"cell": {"a": 6.376}, "sites": [["Ti", "4a", 0, 0, 0], ["Au", "8c", 0.25, 0.25, 0.25], ["Zn", "4b", 0.5, 0.5, 0.5]], "relaxed_in": "r²SCAN", "starting_structure": "a calculated one from the Materials Project", "slab": {"atoms": 28, "thickness_A": 15.8, "surface_cell": {"a": 4.51, "b": 6.38, "gamma": 90.0}}}, "values": {"surface_energy_J_per_m2": 1.37, "work_function_eV": 4.44, "tensile_surface_stress_averaged_over_directions_N_per_m": 2.1, "outer_atoms_move_out_from_slab_middle_A": {"Ti": -0.04, "Au": -0.03, "Zn": -0.1}}, "ground_state": {"method": "r²SCAN", "program": "dft", "energy_above_hull_meV_per_atom": 18, "magnetic_order": "none"}, "run_times": {"this_property": ["The learned potential PET-OMat, first guess at the structure, which DFT may not use (4 atoms): 8 s on 4 vCPUs (Intel Xeon).", "The learned potential PET-OMat, screening and relaxations of candidate slabs, 3 runs (at most 112 atoms): from 26 s (1 face) to 86 s (8 faces) on 16 vCPUs, summing to 2.4 min.", "r²SCAN relaxation in a fixed cell, 5 runs (cell with vacuum): from 13 s (16 atoms, 64 k-points, 5 steps) to 46 s (40 atoms, 32 k-points, 6 steps) on 16 vCPUs (AMD EPYC), summing to 2.1 min.", "r²SCAN single point, 4 runs (cell with vacuum): from 19 s (20 atoms, 144 k-points) to 54 s (40 atoms, 72 k-points) on 16 vCPUs (AMD EPYC), summing to 2.1 min.", "r²SCAN single point, 6 runs: from 47 s (4 atoms, 3,024 k-points) to 2.2 min (8 atoms, 1,512 k-points) on 4 vCPUs (Intel Xeon), summing to 8.3 min.", "Together these used 2.3 vCPU-hours.", "These runs were for 5 cuts of its faces together."]}}